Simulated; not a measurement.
{"formula": "V3FeGa2", "space_group": "Cmmm", "property": "orbital make-up of the electronic states", "method": {"name": "r²SCAN, with Löwdin's projections of the states", "program": "our DFT code", "known_error": "In our tests on 61 crystals, our DFT code and VASP agreed within 0.05 eV on a centre and 1 point on a share nine times in ten, but another choice of orbitals often changes a share by 10 to 60% of itself, and typically moves a centre by 0.1 eV, or by 0.3 for an early metal's d and 0.7 for a metal's p."}, "notes": ["Our DFT code projects the states on free atoms' orbitals, made orthogonal by Löwdin's method, and our own script averages over energy, so counts and shares are approximate.", "A shell's centre is the mean energy of the middle 80% of its filled states, over all its element's atoms, and its marks are the means around their 10% and 90% points. Its count includes its share of the bonds, so a formally empty shell has one too.", "Energies are from the Fermi level, and states are counted down to −12 eV, or −17 for V 3d, Ga 4s and Ga 4p. A shell may have gaps between its marks, so its centre is a mean and needn't be a level. Weight in a distant band can pull a mark far out, and the centre too.", "Densities of states are of both spins, and are converged to about 5%, except beside narrow peaks and in dips. Those at the Fermi level are averaged over about 0.1 eV, so beside a steep edge they take in its tail.", "The rest of the states lies in shells that aren't named, such as most elements' outer s, or in no orbital, as between the atoms. Most metals' empty p shells aren't projected on, so their neighbours' counts and shares take in part of that weight.", "The remaining notes are on the crystal's structure and ground state.", "r²SCAN puts the magnetic metals Cr, Fe and Co too low in energy beside many of their compounds, so one that has been made can seem unstable, most of all where that element is among its competing phases.", "r²SCAN can give a metal moments that are too large, or that the real one lacks, and can choose the wrong order."], "structure": {"cell": {"a": 3.975, "b": 10.277, "c": 8.042}, "sites": [["V", "4k", 0, 0, 0.2463], ["V", "8n", 0, 0.3298, 0.2496], ["Fe", "4i", 0, 0.1668, 0], ["Ga", "2b", 0.5, 0, 0], ["Ga", "2c", 0.5, 0, 0.5], ["Ga", "4j", 0, 0.1655, 0.5]], "relaxed_in": "r²SCAN", "starting_structure": "a calculated one from the Alexandria database"}, "values": {"filled_shells": {"V 3d": {"electrons_per_atom": 4.0, "centre_eV": -1.82, "lower_mark_eV": -4.0, "upper_mark_eV": -0.6}, "Fe 3d": {"electrons_per_atom": 6.6, "centre_eV": -3.03, "lower_mark_eV": -4.3, "upper_mark_eV": -0.9}, "Ga 4s": {"electrons_per_atom": 1.1, "centre_eV": -7.44, "lower_mark_eV": -10.5, "upper_mark_eV": -3.4}, "Ga 4p": {"electrons_per_atom": 2.5, "centre_eV": -3.8, "lower_mark_eV": -8.1, "upper_mark_eV": -1.3}}, "states_at_the_fermi_level_per_eV_per_atom": 0.43, "mean_states_per_eV_per_atom_in_ranges_from_the_fermi_level": {"−1.5 to 0 eV": 0.84, "−0.3 to 0 eV": 0.42, "0 to 0.3 eV": 0.66, "0 to 1.5 eV": 0.88}, "shares_at_the_fermi_level_percent": {"V 3d": 55, "Fe 3d": 31, "Ga 4p": 7, "Ga 4s": 1, "the rest": 6}, "states_at_the_fermi_level_per_eV_per_atom_of_its_element": {"V 3d": 0.47, "Fe 3d": 0.79, "Ga 4s": 0.009, "Ga 4p": 0.089}}, "ground_state": {"method": "r²SCAN", "program": "our DFT code", "energy_above_hull_meV_per_atom": 59, "magnetic_order": "antiferromagnetic"}, "notes_on_the_results": {"notes": ["Within 1.5 eV of the Fermi level the density of states, per eV and atom and averaged over about 0.1 eV, is highest (1.56) at the upper end of that range. Within 1.5 eV of the Fermi level it is lowest (0.40) at −0.05 eV."]}, "run_times": {"this_property": ["Our DFT code, r²SCAN single point with density of states (24 atoms, 10×10×10 k-mesh, 18×18×18 k-mesh for the density of states, spin-polarised): 5.8 min on 16 vCPUs (AMD EPYC)."]}}